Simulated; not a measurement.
{"formula": "Y2PdPt3Ge4", "space_group": "P-4m2", "property": "relaxed structure and formation energy", "method": {"name": "r²SCAN", "program": "our DFT code", "known_error": "On alloys and other crystals with few anions or none in our tests, it missed measured formation enthalpies by 0.05 eV per atom and volumes by 1.5% on average. Its competing phases and elements may have used any of our builds. Put on one zero, their energies agreed within 0.13 meV per atom in nine of ten, but about one magnetic run in fifty ended in another state."}, "notes": ["A learned potential took the relaxation's first steps, and DFT finished it. No distortion of lower symmetry was looked for, except any that an order of spins or orbitals brings, so the crystal may be unstable against one.", "The values with spin–orbit coupling rest on a further run, with no atom moved. All the others leave it out. In our tests on six compounds, our DFT code and VASP differed by 0.01 eV per atom on average in the coupling's effect on the formation energy.", "The hull is built from a list of measured and predicted phases of these elements, in the same method. Most of those were relaxed by a learned potential and then loosely by DFT, which in a few left the potential's cell as it was.", "In our tests the cohesive energies of 22 transition metals missed by 0.4 eV per atom on average, and a compound carries its elements' errors in proportion.", "The states at the Fermi level are averaged over about 0.1 eV.", "A label such as Pt1 counts that element's sites, in the structure's order.", "The formation energy is relative to hcp Y (ferromagnetic in r²SCAN, unlike the real metal; the moments lower that metal by about 40 meV per Y atom), fcc Pd (ferromagnetic in r²SCAN, unlike the real metal; the moments lower that metal by about 10 meV per Pd atom), fcc Pt and diamond Ge.", "Our list of phases has no other structure of this formula, so none was compared."], "values": {"formation_energy_eV_per_atom": -0.926, "energy_above_hull_meV_per_atom": 4, "cohesive_energy_eV_per_atom": 5.42, "band_gap_eV": 0.0, "states_at_fermi_level_per_eV_per_atom": 0.49, "unenhanced_sommerfeld_coefficient_mJ_per_K2_per_mol_of_atoms": 1.14, "density_g_per_cm3": 10.47, "volume_Å3_per_atom": 18.4, "magnetic_order": "none", "formation_energy_with_spin_orbit_eV_per_atom": -0.915, "band_gap_with_spin_orbit_eV": 0.0, "states_at_fermi_level_with_spin_orbit_per_eV_per_atom": 0.49, "dimensions_of_bonding": 3, "is_polar": false, "nearest_neighbours_Å": {"Pt–Ge": 2.43, "Pd–Ge": 2.52, "Y–Ge": 3.25}, "neighbours": {"Y": "8 Ge (4 at 3.25 and 4 at 3.30 Å), 6 Pt (4 at 3.27 and 2 at 3.30 Å) and 2 Pd at 3.30 Å [1 more Ge at 3.83 Å]", "Pd": "4 Ge at 2.52 Å, 4 Pt at 3.03 Å and 4 Y at 3.30 Å", "Pt1": "4 Ge at 2.52 Å, 4 Pd at 3.03 Å and 4 Y at 3.30 Å", "Pt2": "5 Ge (1 at 2.43 and 4 at 2.49 Å) and 4 Y at 3.27 Å", "Ge1 and Ge2": "4 Pt at 2.49 Å, 4 Ge at 3.03 Å and 4 Y at 3.30 Å", "Ge3": "3 Pt (1 at 2.43 and 2 at 2.52 Å), 2 Pd at 2.52 Å and 4 Y at 3.25 Å [1 more Y at 3.83 Å]"}, "shortest_distances_of_other_pairs_Å": {"Pt–Pt": 3.95}, "lowest_mixture_of_other_formulas": [{"formula": "YPt2Ge2", "space_group": "P2_1/c", "share_of_atoms": 0.5, "formation_energy_eV_per_atom": -0.951, "structure_is_by_analogy": true}, {"formula": "YPtGe", "space_group": "Pmmn", "share_of_atoms": 0.3, "formation_energy_eV_per_atom": -1.237, "structure_is_by_analogy": true}, {"formula": "PdGe", "space_group": "Pnma", "share_of_atoms": 0.2, "formation_energy_eV_per_atom": -0.418, "structure_is_from": "the Materials Project"}], "energy_above_that_mixture_meV_per_atom": 4}, "structure": {"cell": {"a": 4.28, "c": 10.043}, "sites": [["Y", "2g", 0, 0.5, 0.2498], ["Pd", "1a", 0, 0, 0], ["Pt", "1b", 0.5, 0.5, 0], ["Pt", "2g", 0, 0.5, 0.6265], ["Ge", "1c", 0.5, 0.5, 0.5], ["Ge", "1d", 0, 0, 0.5], ["Ge", "2g", 0, 0.5, 0.8683]], "relaxed_in": "r²SCAN", "before_relaxation": {"source": "a calculated one from the Alexandria database", "space_group": "P-4m2", "cell": {"a": 4.29, "c": 10.238}, "sites": [["Y", "2g", 0, 0.5, 0.2466], ["Pd", "1a", 0, 0, 0], ["Pt", "1b", 0.5, 0.5, 0], ["Pt", "2g", 0, 0.5, 0.6307], ["Ge", "1c", 0.5, 0.5, 0.5], ["Ge", "1d", 0, 0, 0.5], ["Ge", "2g", 0, 0.5, 0.8685]]}}, "notes_on_the_results": {"notes": ["No lower state came from starting with parallel spins."]}, "run_times": {"relaxation_and_ground_state": ["The learned potential PET-MAD, first guess at the structure, which DFT may not use (10 atoms): 13 s on 4 vCPUs (AMD EPYC).", "Our DFT code, r²SCAN single point, 5 runs (10 atoms): from 10 s (192 k-points, light settings) to 22 s (192 k-points, spin-polarised, light settings) on 4 vCPUs (AMD EPYC), summing to 84 s.", "Our DFT code, r²SCAN relaxation (10 atoms, 196 k-points, 6 steps): 34 s on 4 vCPUs (AMD EPYC).", "Our DFT code, r²SCAN single point with band energies (10 atoms, 256 k-points, bands at 126 k-points): 12 s on 16 vCPUs (AMD EPYC).", "Our DFT code, r²SCAN single point with density of states (10 atoms, 147 k-points, 1,176-point k-mesh for the density of states): 24 s on 4 vCPUs (AMD EPYC).", "Our DFT code, r²SCAN+SOC single point with density of states (10 atoms, 147 k-points, 1,176-point k-mesh for the density of states): 42 s on 16 vCPUs (AMD EPYC).", "Together these used 25 vCPU-minutes."]}}